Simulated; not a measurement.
{"formula": "Zr3Se2", "space_group": "I4/mmm", "property": "band gap", "method": {"name": "HSE06, without phonons or spin–orbit coupling", "program": "dft", "known_error": "In our tests HSE06 closed several narrow gaps, of up to 0.3 eV, and an optical one of 0.75 eV. A zero can also be false where the real crystal has a lower symmetry."}, "notes": ["The calculation keeps the crystal's symmetry, so it could miss a gap that needs orbitals or charges to order, or atoms to pair."], "values": {"band_gap_eV": 0.0}, "structure": {"cell": {"a": 3.626, "c": 16.459}, "sites": [["Zr", "2a", 0, 0, 0], ["Zr", "4e", 0, 0, 0.3865], ["Se", "4e", 0, 0, 0.1717]], "relaxed_in": "r²SCAN+rVV10", "starting_structure": "a guess, made by putting other elements into a known structure and scaling its cell"}, "ground_state": {"method": "r²SCAN+rVV10", "program": "dft", "energy_above_hull_meV_per_atom": 65, "band_gap_eV": 0.0, "magnetic_order": "none"}, "run_times": {"this_property": ["HSE06 single point with band energies (5 atoms, 144 k-points, bands at 3 k-points): 16 min on 16 vCPUs (AMD EPYC)."]}}